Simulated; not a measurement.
{"formula": "Sr14Sn3As12", "space_group": "R3", "property": "refractive index and optical absorption", "method": {"name": "r²SCAN+rVV10 by independent particles, moved to HSE06's gap, without excitons, local fields, phonons or spin–orbit coupling", "program": "dft", "known_error": "In our tests on 54 crystals with direct gaps over 1.2 eV, it missed the refractive index measured below the gap by 3% on average, while Abbe numbers were about a quarter too high, and absorption near the edge was often only half the measured."}, "notes": ["The onsets share the error of HSE06's gap. In our tests on 150 semiconductors to which it gave 1 to 4 eV, HSE06 missed the measured gap by 0.3 eV on average, and was up to about 1 eV too narrow in ionic ones.", "Coordinates of k are in the reciprocal axes of the conventional cell.", "The remaining notes are on the crystal's structure and ground state.", "The gap in r²SCAN+rVV10 is typically 20 to 30% too narrow, by our tests."], "structure": {"cell": {"a": 13.058, "c": 17.267}, "sites": [["Sr", "3a", 0, 0, 0], ["Sr", "3a", 0, 0, 0.2139], ["Sr", "9b", 0.0423, 0.4435, 0.8244], ["Sr", "9b", 0.046, 0.5951, 0.5825], ["Sr", "9b", 0.0476, 0.5972, 0.0881], ["Sr", "9b", 0.0721, 0.4771, 0.3423], ["Sn", "3a", 0, 0, 0.4011], ["Sn", "3a", 0, 0, 0.5653], ["Sn", "3a", 0, 0, 0.792], ["As", "9b", 0.1605, 0.7094, 0.768], ["As", "9b", 0.1671, 0.4629, 0.0086], ["As", "9b", 0.1694, 0.7205, 0.2627], ["As", "9b", 0.1705, 0.4564, 0.5278]], "relaxed_in": "r²SCAN+rVV10", "starting_structure": "a calculated one from the Materials Project"}, "values": {"refractive_index_at_long_wavelengths": 3.09, "electronic_permittivity": 9.52, "refractive_index_at_589_nm": 3.94, "refractive_index_at_589_nm_by_polarisation": {"across c": 4.16, "along c": 3.47}, "birefringence_at_long_wavelengths": 0.098, "birefringence_at_589_nm": 0.694, "abbe_number": null, "onset_of_direct_absorption_at_1_per_μm_eV": 1.53, "onset_above_band_gap_eV": 0.04, "onset_of_direct_absorption_at_10_per_μm_eV": 1.87, "direct_absorption_at_589_nm_per_μm": 14, "efficiency_of_an_ideal_solar_cell_0.5_μm_thick_by_direct_absorption_percent": 30.1}, "ground_state": {"method": "r²SCAN+rVV10", "program": "dft", "energy_above_hull_meV_per_atom": 0, "magnetic_order": "none"}, "notes_on_the_results": {"notes": ["Every transition is moved up by 0.27 eV, which makes the least direct gap 1.51 eV, as in HSE06. The band gap in HSE06 is 1.48 eV, and without phonons nothing is absorbed between the two.", "The transition across r²SCAN+rVV10's least direct gap, at a point near k = (0, 0.11, 0.67), is weak: its Kane energy 2|p|²/m is 0.11 eV, as a mean over polarisations (0.01 across c and 0.31 along c). The first transition at that point whose mean Kane energy is 1 eV or more lies 0.69 eV higher.", "The polarisations' onsets lie close together: their spread, from where one reaches 1 per μm to where all do, is 0.02 eV.", "Up to 9 eV, the mean ε₂, smoothed, has a peak of 12 at 3.2 eV.", "Light of 589 nm lies above the direct gap, so the index there is the real part of a complex one, which we haven't tested and which can change fast with the wavelength. The mean index doesn't rise from 656 nm to 486, where it is 3.93 and 3.88, so it has no Abbe number.", "Sunlight (AM1.5G) offers 29.6 mA/cm² above the band gap of 1.48 eV, of which a film 500 nm thick on a mirror, with no reflection at its front, absorbs 27.6. With only the radiative loss of a perfect absorber with that gap, a film's efficiency would be 30.1%."]}, "run_times": {"this_property": ["HSE06 single point with band energies (29 atoms, 3×3×3 k-mesh, bands at 6 k-points): 3.1 min on 32 vCPUs (AMD EPYC).", "r²SCAN+rVV10 single point with independent-particle optics, 2 runs (29 atoms, 3×3×3 k-mesh): 54 s (1 k-point for the optics, 115 empty bands) and 21 min (219 empty bands) on 16 vCPUs (AMD EPYC).", "Together these used 7.4 vCPU-hours."]}}